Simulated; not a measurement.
{"formula": "Nb3MoIr4", "space_group": "Pmmm", "property": "optical response and colour of a metal", "method": {"name": "r²SCAN", "program": "dft", "known_error": "In our tests on 21 metals, its reflectance near 633 nm missed the measured one by 4 percentage points in the median, but by 19 to 28 in copper, TiN and AuAl₂, and in an earlier test by 38 in VN."}, "notes": ["The spectrum is that of independent particles, without local fields or spin–orbit coupling. The free electrons' damping isn't calculated, but taken as 0.1 eV. The transitions between bands are smeared by 0.1 eV, and their lifetimes, which would smooth peaks and dips, are left out.", "A reflectance is a flat surface's at normal incidence, and the colour is that of its mirror reflection in daylight. They and ε are means over polarisations. The film is free-standing and has that mean ε, and the sunlight is AM1.5G. The sphere is far smaller than the wavelength, and a value for a range is a mean over photon energy. The dip is the lowest clear local minimum from 390 to 750 nm, and its place is only rough.", "The lowest plasmon is taken as the first energy at which ε₁ rises through zero with an ε₂ under 2, or under 5 if that zero is sharp. The strongest peak of energy loss can lie far higher. Over 8 eV ε₁ often grazes zero, so the plasmon can be many eV wide, and another zero could have counted. Its energy hasn't been tested against measurement."], "values": {"unscreened_plasma_energy_of_free_electrons_eV": 6.52, "least_unscreened_plasma_energy_over_polarisations_eV": 5.96, "polarisation_of_plasmon_and_onset": "along a", "lowest_plasmon_eV": 13.39, "interband_onset_eV": null, "reflectance_percent": {"450 nm": 60, "550 nm": 57, "633 nm": 54, "650 nm": 53}, "permittivity_at_633_nm": {"ε1": 11, "ε2": 26}, "dip_in_reflectance": {"wavelength_nm": 720, "reflectance_percent": 51}, "interband_ε2": {"0.5 eV": 57, "0.75 eV": 37, "1 eV": 30, "1.25 eV": 22, "1.5 eV": 20, "2 eV": 27, "3 eV": 28, "5 eV": 14}, "colour_CIELAB": {"L*": 80, "a*": -1, "b*": -3, "C*": 3}, "sunlight_absorbed_by_an_opaque_piece_percent": 37, "daylight_through_a_10_nm_film_percent": 14, "width_of_hyperbolic_range_eV": 0.0, "absorption_of_a_small_sphere_in_water_um2_per_um3": {"400 to 700 nm": 8.1, "700 to 1350 nm": 5.4}, "mean_interband_ε2_from_800_to_2500_nm": 30}, "structure": {"cell": {"a": 3.884, "b": 3.986, "c": 8.051}, "sites": [["Nb", "1a", 0, 0, 0], ["Nb", "2r", 0, 0.5, 0.2629], ["Mo", "1c", 0, 0, 0.5], ["Ir", "1f", 0.5, 0.5, 0], ["Ir", "1h", 0.5, 0.5, 0.5], ["Ir", "2s", 0.5, 0, 0.2533]], "relaxed_in": "r²SCAN", "starting_structure": "a calculated one from the Alexandria database"}, "ground_state": {"method": "r²SCAN", "program": "dft", "energy_above_hull_meV_per_atom": 5, "magnetic_order": "none"}, "notes_on_the_results": {"notes": ["The free electrons' plasma energy is 6.52 eV (7.0 along a, 6.6 along b and 6.0 along c). The plasmon is given for light polarised along a, where the crystal conducts best. That polarisation's ε₁ first rises through zero at 1.46 eV, but with an ε₂ of 17 that is too damped to count as a plasmon. The lowest zero that is sharp, or has little loss, is the plasmon at 13.39 eV.", "Up to 8 eV, the mean ε₂ of the transitions between bands has a local peak of 32 at 2.5 eV. For light polarised along a, the ε₂ of the transitions between bands is already over 1 at 0.3 eV, the lowest energy that is looked at, so no onset is given. A clear window, in which it stays under 1 just above the plasmon, is looked for only where the plasmon lies under 5 eV.", "At 633 nm, depending on the polarisation, it reflects 50% along a, 56% along b and 55% along c, a contrast of 6 points.", "Between 0.5 and 5 eV, a small sphere of it in water absorbs with its most prominent peak at 1.56 eV, where its cross-section for each volume is 7.6 μm² per μm³ and ε is 2.0 + 17i for the polarisation that absorbs most. By 5 eV that cross-section has risen further, to 37. The sphere's plasmon needs ε₁ near −3.5 and a small ε₂.", "From 2.61 eV to 3.52 eV, ε₁ is negative for one polarisation and positive for another, and that is the widest of several such stretches. But to count as hyperbolic it has to be larger in size than ε₂ in both, and no such range is 0.05 eV wide. Within that stretch it comes nearest at 2.84 eV, where ε is 4.0 + 26i along a, 1.4 + 33i along b and −5.1 + 33i along c."]}, "run_times": {"this_property": ["r²SCAN single point with independent-particle optics (8 atoms, 486 k-points, 142 bands, k·p interpolation between the k-points): 3.2 min on 4 vCPUs (AMD EPYC)."]}}